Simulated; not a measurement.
{"formula": "Ru2PdGa3", "space_group": "Cmmm", "property": "optical response and colour of a metal", "method": {"name": "r²SCAN", "program": "dft", "known_error": "In our tests on 21 metals, its reflectance near 633 nm missed the measured one by 4 percentage points in the median, but by 19 to 28 in copper, TiN and AuAl₂, and in an earlier test by 38 in VN."}, "notes": ["The spectrum is that of independent particles, without local fields or spin–orbit coupling. The free electrons' damping isn't calculated, but taken as 0.1 eV. The transitions between bands are smeared by 0.1 eV, and their lifetimes, which would smooth peaks and dips, are left out.", "A reflectance is a flat surface's at normal incidence, and the colour is that of its mirror reflection in daylight. They and ε are means over polarisations. The film is free-standing and has that mean ε, and the sunlight is AM1.5G. The sphere is far smaller than the wavelength, and a value for a range is a mean over photon energy.", "The lowest plasmon is taken as the first energy at which ε₁ rises through zero with an ε₂ under 2, or under 5 if that zero is sharp. The strongest peak of energy loss can lie far higher. Over 8 eV ε₁ often grazes zero, so the plasmon can be many eV wide, and another zero could have counted. Its energy hasn't been tested against measurement."], "caution": "The crystal's structure or ground state is in some doubt; see the notes after the results.", "values": {"unscreened_plasma_energy_of_free_electrons_eV": 4.74, "least_unscreened_plasma_energy_over_polarisations_eV": 4.01, "polarisation_of_plasmon_and_onset": "along a", "lowest_plasmon_eV": 19.22, "interband_onset_eV": null, "reflectance_percent": {"450 nm": 48, "550 nm": 49, "633 nm": 50, "650 nm": 50}, "permittivity_at_633_nm": {"ε1": 5.6, "ε2": 20}, "interband_ε2": {"0.5 eV": 13, "0.75 eV": 17, "1 eV": 17, "1.25 eV": 18, "1.5 eV": 20, "2 eV": 20, "3 eV": 13, "5 eV": 6.8}, "colour_CIELAB": {"L*": 76, "a*": 1, "b*": 2, "C*": 2}, "sunlight_absorbed_by_an_opaque_piece_percent": 48, "daylight_through_a_10_nm_film_percent": 24, "width_of_hyperbolic_range_eV": 0.0, "absorption_of_a_small_sphere_in_water_um2_per_um3": {"400 to 700 nm": 14, "700 to 1350 nm": 6.1}, "mean_interband_ε2_from_800_to_2500_nm": 17}, "structure": {"cell": {"a": 4.194, "b": 12.764, "c": 3.074}, "sites": [["Ru", "4i", 0, 0.3399, 0], ["Pd", "2a", 0, 0, 0], ["Ga", "2c", 0.5, 0, 0.5], ["Ga", "4j", 0, 0.1742, 0.5]], "relaxed_in": "r²SCAN", "starting_structure": "a guess, made by putting other elements into another crystal's structure, and relaxing or resizing it with learned potentials"}, "ground_state": {"method": "r²SCAN", "program": "dft", "energy_above_hull_meV_per_atom": 0, "magnetic_order": "none"}, "notes_on_the_results": {"notes": ["The free electrons' plasma energy is 4.74 eV (5.3 along a, 4.8 along b and 4.0 along c). The plasmon is given for light polarised along a, where the crystal conducts best. That polarisation's ε₁ first rises through zero at 1.09 eV, but with an ε₂ of 19 that is too damped to count as a plasmon. The lowest zero that is sharp, or has little loss, is the plasmon at 19.22 eV.", "Up to 8 eV, the mean ε₂ of the transitions between bands has local peaks of 20 at 2.0 eV and 11 at 6.8 eV. For light polarised along a, the ε₂ of the transitions between bands is already over 1 at 0.3 eV, the lowest energy that is looked at, so no onset is given. A clear window, in which it stays under 1 just above the plasmon, is looked for only where the plasmon lies under 5 eV.", "At 633 nm, depending on the polarisation, it reflects 50% along a, 47% along b and 54% along c, a contrast of 6 points by the unrounded values.", "Between 0.5 and 5 eV, a small sphere of it in water absorbs with its most prominent peak at 4.76 eV, where its cross-section for each volume is 46 μm² per μm³ and ε is 1.2 + 7.5i for the polarisation that absorbs most. The sphere's plasmon needs ε₁ near −3.5 and a small ε₂.", "From 2.41 eV to 3.06 eV, ε₁ is negative for one polarisation and positive for another, and that is the widest of several such stretches. But to count as hyperbolic it has to be larger in size than ε₂ in both, and no such range is 0.05 eV wide. Within that stretch it comes nearest at 2.76 eV, where ε is 3.2 + 14i along a, 4.1 + 14i along b and −3.0 + 16i along c.", "The remaining notes are on the crystal's structure and ground state.", "Learned potentials relaxed some other structures of this formula and put them higher, and DFT didn't calculate them, so one may still be lower."]}, "run_times": {"this_property": ["r²SCAN single point with independent-particle optics (6 atoms, 704 k-points, 352-point k-mesh for the optics, 87 bands, k·p interpolation between the k-points): 74 s on 4 vCPUs (AMD EPYC)."]}}